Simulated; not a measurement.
{"formula": "Mg9Cu2Al3Si7", "space_group": "P-6", "property": "electric field gradients and quadrupole couplings", "method": {"name": "r²SCAN", "program": "dft", "known_error": "In our tests on 74 crystals, 83 quadrupole couplings of various elements lay typically 10% from the measured ones, and within 25% four times in five, though small ones can be far off."}, "notes": ["The gradients are for atoms at rest. Vzz is the tensor's principal value of largest size. A coupling is the size of eQVzz/h, for the isotope's tabulated quadrupole moment Q (Stone, IAEA, INDC(NDS)-0833, 2021). A site's number counts its element's sites in the structure's order."], "caution": "Some of these results are doubtful; see the notes after them.", "values": {"sites": {"Mg1": {"Vzz_1e21_V_per_m2": -1.38, "asymmetry": 0.73, "isotope": "25Mg", "quadrupole_coupling_size_MHz": 6.66, "highest_NQR_line_MHz": 1.84}, "Mg2": {"Vzz_1e21_V_per_m2": 0.55, "asymmetry": 0.82, "isotope": "25Mg", "quadrupole_coupling_size_MHz": 2.63, "highest_NQR_line_MHz": 0.718}, "Mg3": {"Vzz_1e21_V_per_m2": -1.61, "asymmetry": 0.53, "isotope": "25Mg", "quadrupole_coupling_size_MHz": 7.77, "highest_NQR_line_MHz": 2.22}, "Cu1": {"Vzz_1e21_V_per_m2": 4.55, "asymmetry": 0.0, "Vzz_axis": "along c", "isotope": "63Cu", "quadrupole_coupling_size_MHz": 24.2, "highest_NQR_line_MHz": 12.1}, "Cu2": {"Vzz_1e21_V_per_m2": 5.14, "asymmetry": 0.0, "Vzz_axis": "along c", "isotope": "63Cu", "quadrupole_coupling_size_MHz": 27.3, "highest_NQR_line_MHz": 13.7}, "Al": {"Vzz_1e21_V_per_m2": -0.72, "asymmetry": 0.39, "isotope": "27Al", "quadrupole_coupling_size_MHz": 2.55, "highest_NQR_line_MHz": 0.745}, "Si1": {"Vzz_1e21_V_per_m2": -0.27, "asymmetry": 0.0}, "Si2": {"Vzz_1e21_V_per_m2": -1.3, "asymmetry": 0.67}, "Si3": {"Vzz_1e21_V_per_m2": 1.94, "asymmetry": 0.76}}}, "structure": {"cell": {"a": 10.369, "c": 3.998}, "sites": [["Mg", "3j", 0.1887, 0.4765, 0], ["Mg", "3j", 0.4676, 0.3385, 0], ["Mg", "3k", 0.0308, 0.8362, 0.5], ["Cu", "1a", 0, 0, 0], ["Cu", "1d", "1/3", "2/3", 0.5], ["Al", "3k", 0.4159, 0.0874, 0.5], ["Si", "1f", "2/3", "1/3", 0.5], ["Si", "3j", 0.2468, 0.0446, 0], ["Si", "3k", 0.0838, 0.6065, 0.5]], "relaxed_in": "r²SCAN", "starting_structure": "a calculated one from the Open Quantum Materials Database"}, "ground_state": {"method": "r²SCAN", "program": "dft", "energy_above_hull_meV_per_atom": 21, "magnetic_order": "none"}, "notes_on_the_results": {"notes": ["By Löwdin's projections, Cu1's d orbitals hold 9.77 electrons, and dxy + dx²−y² − (dxz + dyz)/2 − dz² is −0.01, with z along the axis of Vzz; Cu2's d orbitals hold 9.76 electrons, and dxy + dx²−y² − (dxz + dyz)/2 − dz² is −0.02, with z along the axis of Vzz. These counts move charge from anions to cations, so they compare only between sites with like neighbours, and to about 0.03 electron. A positive imbalance makes Vzz more positive, but uneven p orbitals, which aren't counted, often outweigh it.", "At Mg1, Mg2, Mg3, Al, Si1, Si2 and Si3, a coarser mesh of k-points may change the gradient by up to a quarter, or by 0.04 × 10²¹ V/m² where it is small.", "Where the asymmetry is near 1, Vzz's sign and axis say little."]}, "run_times": {"this_property": ["r²SCAN single point with electric field gradients, 2 runs (21 atoms): 17 s (325 k-points) and 26 s (576 k-points) on 16 vCPUs (AMD EPYC).", "r²SCAN single point (21 atoms, 325 k-points): 20 s on 16 vCPUs (AMD EPYC).", "Together these used 17 vCPU-minutes."]}}